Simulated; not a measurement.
{"formula": "IrSCl", "space_group": "P3m1", "property": "Bader charges", "method": {"name": "r²SCAN+rVV10, with Bader's analysis of the density", "program": "our DFT code", "known_error": "In our tests on over 100 crystals, our DFT code's and VASP's mean charges of an element differed by 0.01 e in the median, and by about 0.3 e at most, in perchlorates, where our DFT code's match a calculation with all the electrons."}, "notes": ["A Bader charge is not an oxidation state: in a salt it's usually smaller, and in an alloy it also counts how the atoms share the space.", "Our own script averages the atoms' charges, and gives any maximum of the density on a bond between two like atoms of a non-metal or metalloid to those atoms.", "The values leave out spin–orbit coupling.", "The remaining notes are on the crystal's structure and ground state.", "In our tests on compounds of Rh, Ir, Pd, Pt or Au with oxygen or a halogen, the gap in r²SCAN+rVV10 was typically 30 to 50% narrower than HSE06's, which may itself be too wide.", "With spin–orbit coupling a gap in r²SCAN+rVV10 is usually too narrow, so it needn't be nearer the real one than the gap without."], "structure": {"cell": {"a": 3.432, "c": 5.72}, "sites": [["Ir", "1a", 0, 0, 0], ["S", "1b", "1/3", "2/3", 0.2011], ["Cl", "1c", "2/3", "1/3", 0.7265]], "relaxed_in": "r²SCAN+rVV10", "starting_structure": "a calculated one from the Alexandria database"}, "values": {"mean_charges_e": {"Ir": 0.66, "S": -0.21, "Cl": -0.45}, "mean_basin_volumes_Å3": {"Ir": 15.7, "S": 20.2, "Cl": 22.4}}, "ground_state": {"method": "r²SCAN+rVV10", "program": "our DFT code", "energy_above_hull_meV_per_atom": 47, "magnetic_order": "none"}, "notes_on_the_results": {"notes": ["The remaining notes are on the crystal's structure and ground state.", "The crystal's relaxation began in space group Cm with 3 atoms in the primitive cell, and ended within 0.03 Å of the higher symmetry of space group P3m1."]}, "run_times": {"this_property": ["Our DFT code, r²SCAN+rVV10 single point with Bader charges (3 atoms, 640 k-points): 21 s on 4 vCPUs (Intel Xeon)."]}}